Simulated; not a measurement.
{"formula": "KSr(BH4)3", "space_group": "Pna2_1", "property": "spin–orbit splittings at the band edges", "method": {"name": "r²SCAN with spin–orbit coupling", "program": "dft", "known_error": "In our tests on 11 semiconductors with no atom heavier than tellurium, r²SCAN's split-off energies were typically 5% under the measured ones (in Carrier and Wei, arXiv:cond-mat/0403409), while its gaps are usually too narrow, and its spin splittings have had only one test against measurement (Sakano et al., arXiv:1205.3005)."}, "notes": ["The bands, and so the gap, were made self-consistent with spin–orbit coupling, with no atom moved.", "Coordinates of k are in the reciprocal axes of the conventional cell.", "The remaining notes are on the crystal's structure and ground state.", "The gap in r²SCAN is typically 20 to 30% too narrow, by our tests."], "caution": "The crystal's structure or ground state is in some doubt; see the notes after the results.", "values": {"r²SCAN_gap_without_the_coupling_eV": 6.59, "r²SCAN_gap_with_the_coupling_eV": 6.59, "valence_top_at": "near k = (0, 0.08, 0)", "conduction_bottom_at": "near k = (0.08, 0.17, 0)", "valence_spin_splitting_meV": 2, "valence_spin_splitting_coefficient_α_eV_Å": "under 0.05", "conduction_spin_splitting_meV": 4}, "structure": {"cell": {"a": 8.133, "b": 8.059, "c": 11.247}, "sites": [["K", "4a", 0.025, 0.0084, -0.0176], ["Sr", "4a", 0.0312, 0.4959, 0.2523], ["B", "4a", 0.0594, 0.3961, 0.5138], ["B", "4a", 0.1522, 0.8282, 0.7066], ["B", "4a", 0.2536, 0.7823, 0.3169], ["H", "4a", 0.0004, 0.7059, 0.0811], ["H", "4a", 0.0509, 0.5163, -0.0248], ["H", "4a", 0.0111, 0.8015, 0.6759], ["H", "4a", 0.2077, 0.7433, 0.2178], ["H", "4a", 0.1811, 0.7066, 0.395], ["H", "4a", 0.1525, 0.9516, 0.7691], ["H", "4a", 0.1329, 0.3231, 0.435], ["H", "4a", 0.1565, 0.483, 0.5687], ["H", "4a", 0.1005, 0.2495, 0.8249], ["H", "4a", 0.2312, 0.9313, 0.3293], ["H", "4a", 0.2627, 0.3525, 0.1186], ["H", "4a", 0.2904, 0.2116, 0.262]], "relaxed_in": "r²SCAN", "starting_structure": "a calculated one from the Materials Project"}, "ground_state": {"method": "r²SCAN", "program": "dft", "energy_above_hull_meV_per_atom": 0, "magnetic_order": "none"}, "notes_on_the_results": {"notes": ["Without the coupling, neither edge is a threefold level that lies clear of the other bands, so no split-off energy is given.", "Spins at the valence edge: the band's two branches lie 2.4 meV apart. The edge lies 0.065 Å⁻¹ from Γ, where time reversal makes them meet, and 1.2 meV higher than the band there. Near Γ they have no splitting that is linear in k, or one with a coefficient under 0.05 eV Å. The fit gives about 0.023, which is too small to be resolved here.", "Spins at the conduction edge: the band's two branches lie 4.3 meV apart. The edge lies 0.145 Å⁻¹ from Γ, where time reversal makes them meet, and 14 meV lower than the band there. That is more than the splitting, so the edge has been moved by something else, and no linear coefficient describes it.", "The remaining notes are on the crystal's structure and ground state.", "The crystal's relaxation moved far from the starting structure."]}, "run_times": {"this_property": ["r²SCAN+SOC single point with band energies (68 atoms, 18 k-points, with a search for the band edges over many further k-points): 2.9 min on 16 vCPUs (AMD EPYC)."]}}